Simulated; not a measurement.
{"formula": "ScHf2", "space_group": "C2/c", "property": "optical response and colour of a metal", "method": {"name": "r²SCAN", "program": "dft", "known_error": "In our tests on 21 metals, its reflectance near 633 nm missed the measured one by 4 percentage points in the median, but by 19 to 28 in copper, TiN and AuAl₂, and in an earlier test by 38 in VN."}, "notes": ["The spectrum is that of independent particles, without local fields or spin–orbit coupling. The free electrons' damping isn't calculated, but taken as 0.1 eV. The transitions between bands are smeared by 0.1 eV, and their lifetimes, which would smooth peaks and dips, are left out.", "A reflectance is a flat surface's at normal incidence, and the colour is that of its mirror reflection in daylight. They and ε are means over polarisations. The film is free-standing and has that mean ε, and the sunlight is AM1.5G. The sphere is far smaller than the wavelength, and a value for a range is a mean over photon energy. The dip is the lowest clear local minimum from 390 to 750 nm, and its place is only rough.", "The lowest plasmon is taken as the first energy at which ε₁ rises through zero with an ε₂ under 2, or under 5 if that zero is sharp. The strongest peak of energy loss can lie far higher. Over 8 eV ε₁ often grazes zero, so the plasmon can be many eV wide, and another zero could have counted. Its energy hasn't been tested against measurement."], "structure": {"cell": {"a": 9.699, "b": 5.605, "c": 5.968, "beta": 122.42}, "sites": [["Sc", "4e", 0, 0.0887, 0.25], ["Hf", "8f", 0.1653, 0.4212, 0.7562]], "relaxed_in": "r²SCAN", "starting_structure": "a calculated one from the Alexandria database"}, "values": {"unscreened_plasma_energy_of_free_electrons_eV": 3.03, "least_unscreened_plasma_energy_over_polarisations_eV": 2.98, "polarisation_of_plasmon_and_onset": "none, as they are those of the mean ε", "lowest_plasmon_eV": 15.79, "interband_onset_eV": null, "reflectance_percent": {"450 nm": 53, "550 nm": 56, "633 nm": 48, "650 nm": 48}, "permittivity_at_633_nm": {"ε1": 7.1, "ε2": 19}, "dip_in_reflectance": {"wavelength_nm": 660, "reflectance_percent": 48}, "interband_ε2": {"0.5 eV": 48, "0.75 eV": 35, "1 eV": 39, "1.25 eV": 28, "1.5 eV": 22, "2 eV": 20, "3 eV": 17, "5 eV": 6.0}, "colour_CIELAB": {"L*": 78, "a*": -4, "b*": 0, "C*": 4}, "sunlight_absorbed_by_an_opaque_piece_percent": 44, "daylight_through_a_10_nm_film_percent": 20, "width_of_hyperbolic_range_eV": 0.0, "absorption_of_a_small_sphere_in_water_um2_per_um3": {"400 to 700 nm": 13, "700 to 1350 nm": 5.5}, "mean_interband_ε2_from_800_to_2500_nm": 33}, "ground_state": {"method": "r²SCAN", "program": "dft", "energy_above_hull_meV_per_atom": 9, "magnetic_order": "none"}, "notes_on_the_results": {"notes": ["The free electrons' plasma energy is 3.03 eV (3.1 at 19° from a, 3.0 at 13° from c and 3.0 along b). The mean ε₁ first rises through zero at 0.68 eV, but with an ε₂ of 40 that is too damped to count as a plasmon. The lowest zero that is sharp, or has little loss, is the plasmon at 15.79 eV.", "Up to 8 eV, the mean ε₂ of the transitions between bands has a local peak of 24 at 2.2 eV. It is already over 1 at 0.3 eV, the lowest energy that is looked at, so no onset is given. A clear window, in which it stays under 1 just above the plasmon, is looked for only where the plasmon lies under 5 eV.", "At 633 nm, depending on the polarisation, the reflectance runs from 46 to 54%, a contrast of 8 points.", "The absorption of a small sphere of it in water has no strong, clear peak between 0.5 and 5 eV, but rises to 79 μm² per μm³ by 5 eV. The sphere's plasmon needs ε₁ near −3.5 and a small ε₂.", "From 7.24 eV to 8 eV, the highest that is looked at, ε₁ is negative for one polarisation and positive for another, and that is the widest of several such stretches. But to count as hyperbolic it has to be larger in size than ε₂ in both, and no such range is 0.05 eV wide. Within that stretch it comes nearest at 7.40 eV, where ε is −1.7 + 2.5i perpendicular to the ab plane and 0.82 + 2.9i along b."]}, "run_times": {"this_property": ["r²SCAN single point with independent-particle optics (6 atoms, 448 k-points, 133 bands, k·p interpolation between the k-points): 1.9 min on 4 vCPUs (AMD EPYC)."]}}